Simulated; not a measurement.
{"formula": "CaPdAs2", "space_group": "Cmcm", "property": "relaxed structure and formation energy", "method": {"name": "r²SCAN", "program": "dft", "known_error": "On compounds other than oxides and halides in our tests, it missed measured formation enthalpies by 0.06 eV per atom and volumes by 1.6% on average. Its competing phases and elements may have used any of our builds. Put on one zero, their energies agreed within 0.13 meV per atom in nine of ten, but about one magnetic run in fifty ended in another state."}, "notes": ["The hull is built from a list of measured and predicted phases of these elements, in the same method. Most of those were relaxed by a learned potential and then loosely by DFT, which in a few left the potential's cell as it was.", "In our tests the cohesive energies of 22 transition metals missed by 0.4 eV per atom on average, and a compound carries its elements' errors in proportion.", "The states at the Fermi level are averaged over about 0.1 eV.", "The formation energy is relative to fcc Ca, fcc Pd (ferromagnetic in r²SCAN, unlike the real metal; the moments lower that metal by about 10 meV per Pd atom) and black As (not its usual form)."], "values": {"formation_energy_eV_per_atom": -0.796, "energy_above_hull_meV_per_atom": 62, "cohesive_energy_eV_per_atom": 3.78, "band_gap_eV": 0.0, "states_at_fermi_level_per_eV_per_atom": 0.17, "unenhanced_sommerfeld_coefficient_mJ_per_K2_per_mol_of_atoms": 0.4, "density_g_per_cm3": 5.83, "volume_Å3_per_atom": 21.11, "magnetic_order": "none", "dimensions_of_bonding": 3, "is_polar": false, "nearest_neighbours_Å": {"As–As": 2.45, "Pd–As": 2.51, "Ca–As": 2.97}, "neighbours": {"Ca": "6 As (4 at 2.97 and 2 at 3.25 Å) and 1 Pd at 3.08 Å [distorted CaAs₆ trigonal prism; 4 more As at 3.86 Å]", "Pd": "4 As at 2.51 Å and 1 Ca at 3.08 Å [PdAs₄ square, angles 75 to 105°]", "As": "1 As at 2.45 Å, 2 Pd at 2.51 Å and 3 Ca (2 at 2.97 and 1 at 3.25 Å)"}, "shortest_distances_of_other_pairs_Å": {"Ca–Ca": 3.97, "Pd–Pd": 3.97}, "lowest_mixture_of_other_formulas": [{"formula": "Ca3Pd4As4", "space_group": "Pmmm", "share_of_atoms": 0.393, "formation_energy_eV_per_atom": -0.964, "structure_is_by_analogy": true}, {"formula": "PdAs2", "space_group": "Pa-3", "share_of_atoms": 0.321, "formation_energy_eV_per_atom": -0.345, "structure_is_from": "the Materials Project"}, {"formula": "CaAs", "space_group": "P-62m", "share_of_atoms": 0.286, "formation_energy_eV_per_atom": -1.288, "structure_is_from": "the Materials Project"}], "energy_above_that_mixture_meV_per_atom": 62}, "structure": {"cell": {"a": 3.974, "b": 11.615, "c": 7.318}, "sites": [["Ca", "4c", 0, 0.1508, 0.25], ["Pd", "4c", 0, 0.8853, 0.25], ["As", "8f", 0, 0.3976, 0.0409]], "relaxed_in": "r²SCAN", "before_relaxation": {"source": "a calculated one from the Alexandria database", "space_group": "Cmcm", "cell": {"a": 4.044, "b": 11.621, "c": 7.301}, "sites": [["Ca", "4c", 0, 0.1462, 0.25], ["Pd", "4c", 0, 0.8814, 0.25], ["As", "8f", 0, 0.396, 0.0416]]}}, "notes_on_the_results": {"notes": ["DFT reaches this structure both by itself and after a learned potential has taken the relaxation's first steps. No distortion of lower symmetry was looked for, except any that an order of spins or orbitals brings, so the crystal may be unstable against one.", "Through its 6 As, Ca shares edges with 6 Ca and 4 Pd, and corners with 4 Pd. Through its 4 As, Pd shares edges with 4 Ca and 2 Pd, and corners with 4 Ca.", "Another structure of this formula, one built by analogy with a form of BaPdAs₂, in space group Cmcm too but with its atoms arranged differently, lies 8 meV per atom above the crystal.", "No moments survive from a start with parallel spins.", "Its electrons could fill whole bands, but these overlap the next by at least 0.95 eV."]}, "run_times": {"relaxation_and_ground_state": ["The learned potential PET-MAD, first guess at the structure, which DFT may not use (8 atoms): 13 s on 4 vCPUs (AMD EPYC).", "r²SCAN single point, 5 runs (8 atoms): from 9 s (225 k-points, light settings) to 24 s (540 k-points) on 4 vCPUs (Intel Xeon), summing to 74 s.", "r²SCAN relaxation (8 atoms, 240 k-points, 8 steps): 8 s on 16 vCPUs (AMD EPYC).", "r²SCAN relaxation (8 atoms, 96 k-points, 6 steps): 17 s on 4 vCPUs (Intel Xeon).", "r²SCAN single point with band energies (8 atoms, 300 k-points, bands at 244 k-points): 30 s on 16 vCPUs (AMD EPYC).", "Together these used 17 vCPU-minutes."]}}